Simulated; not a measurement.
{"formula": "ScP3O9", "space_group": "Cc", "property": "spin–orbit splittings at the band edges", "method": {"name": "r²SCAN with spin–orbit coupling", "program": "dft", "known_error": "In our tests on 11 semiconductors with no atom heavier than tellurium, r²SCAN's split-off energies were typically 5% under the measured ones (in Carrier and Wei, arXiv:cond-mat/0403409), while its gaps are usually too narrow, and its spin splittings have had only one test against measurement (Sakano et al., arXiv:1205.3005)."}, "notes": ["The bands, and so the gap, were made self-consistent with spin–orbit coupling, with no atom moved.", "The remaining notes are on the crystal's structure and ground state.", "The gap in r²SCAN is typically 20 to 30% too narrow, by our tests."], "structure": {"cell": {"a": 13.586, "b": 19.591, "c": 9.725, "beta": 127.08}, "sites": [["Sc", "4a", 0, 0.0776, 0], ["Sc", "4a", 0.0018, 0.4105, 0.0005], ["Sc", "4a", 0.4828, 0.2566, 0.9633], ["P", "4a", 0.1369, 0.1952, 0.3073], ["P", "4a", 0.1372, 0.1364, 0.8193], ["P", "4a", 0.1474, 0.4715, 0.8343], ["P", "4a", 0.2252, 0.3585, 0.7035], ["P", "4a", 0.2547, 0.3102, 0.2576], ["P", "4a", 0.2642, 0.0246, 0.776], ["P", "4a", 0.3432, 0.1371, 0.6508], ["P", "4a", 0.349, 0.1998, 0.1482], ["P", "4a", 0.3552, 0.469, 0.6674], ["O", "4a", 0.0312, 0.2185, 0.3036], ["O", "4a", 0.0449, 0.1048, 0.8358], ["O", "4a", 0.0551, 0.4612, 0.8678], ["O", "4a", 0.0905, 0.1692, 0.6523], ["O", "4a", 0.1068, 0.161, 0.1493], ["O", "4a", 0.1253, 0.4724, 0.2157], ["O", "4a", 0.1305, 0.3108, 0.57], ["O", "4a", 0.1342, 0.3329, 0.0977], ["O", "4a", 0.1459, 0.0072, 0.133], ["O", "4a", 0.1607, 0.4009, 0.7679], ["O", "4a", 0.2161, 0.1443, 0.4644], ["O", "4a", 0.2159, 0.1906, 0.9692], ["O", "4a", 0.2326, 0.2558, 0.3594], ["O", "4a", 0.2414, 0.0819, 0.8702], ["O", "4a", 0.2517, 0.4121, 0.6056], ["O", "4a", 0.281, 0.4775, 0.0143], ["O", "4a", 0.3237, 0.0637, 0.6995], ["O", "4a", 0.3301, 0.2707, 0.2066], ["O", "4a", 0.3407, 0.3626, 0.3836], ["O", "4a", 0.3435, 0.3301, 0.8555], ["O", "4a", 0.3534, 0.1892, 0.7702], ["O", "4a", 0.3619, 0.02, 0.4164], ["O", "4a", 0.3753, 0.1457, 0.2737], ["O", "4a", 0.3881, 0.4996, 0.3296], ["O", "4a", 0.4423, 0.2114, 0.1171], ["O", "4a", 0.4462, 0.1334, 0.6371], ["O", "4a", 0.4595, 0.4425, 0.6715]], "relaxed_in": "r²SCAN", "starting_structure": "a calculated one from the Materials Project"}, "values": {"r²SCAN_gap_without_the_coupling_eV": 5.86, "r²SCAN_gap_with_the_coupling_eV": 5.86, "valence_top_at": "Γ", "conduction_bottom_at": "Γ", "valence_spin_splitting_meV": 0, "valence_spin_splitting_coefficient_α_eV_Å": "under 0.05", "conduction_spin_splitting_meV": 0, "conduction_spin_splitting_coefficient_α_eV_Å": "under 0.05"}, "ground_state": {"method": "r²SCAN", "program": "dft", "energy_above_hull_meV_per_atom": 0, "magnetic_order": "none"}, "notes_on_the_results": {"notes": ["Without the coupling, neither edge is a threefold level that lies clear of the other bands, so no split-off energy is given.", "Spins at the valence edge: the band's two branches lie within 1 meV of each other. Near Γ they have no splitting that is linear in k, or one with a coefficient under 0.05 eV Å.", "Spins at the conduction edge: the band's two branches lie within 1 meV of each other. Near Γ they have no splitting that is linear in k, or one with a coefficient under 0.05 eV Å. The fit gives about 0.017, which is too small to be resolved here."]}, "run_times": {"this_property": ["r²SCAN+SOC single point with band energies (78 atoms, 12 k-points, with a search for the band edges over many further k-points): 7.4 min on 16 vCPUs (AMD EPYC)."]}}